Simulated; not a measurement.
{"molecule": "AlMeF2", "what": "The cross section and rate for the ionisation of difluoro(methyl)aluminium by electrons, with its polarisability, in the gas", "formula": "CH3AlF2", "ligands": {"Me": "methyl"}, "about": "Each species is calculated as one molecule in vacuum, in its lowest form found. Molecules are chosen to fill series, and some have never been made.", "series": ["The ions of MMeF2, in the gas", "The ions of AlF2X, in the gas", "The ions of AlMeX2, in the gas", "The ions of AlMe₃₋ₙFₙ, in the gas", "The ions of AlMeFₙ, in the gas"], "method": {"structure": "The lowest form found of the neutral, a singlet, from starts that the learned potential OrbMol-v2 proposed. It was relaxed in ωB97X-D3(BJ), in PySCF.", "cross_section": "The binary-encounter-Bethe (BEB) model of Kim and Rudd (Phys. Rev. A 50, 3954), a formula with no fitted constant, on the binding and kinetic energies of Hartree–Fock orbitals from PySCF 2.15.1. Those are in def2-TZVP. The level with the largest share (96%) of the orbital that ωB97X-D3(BJ)'s ion lacks is moved to ωB97M-V's vertical ionisation energy, as is any that lies above that, and the others keep Hartree–Fock's energies, which are often too deep. The rates depend strongly on those levels, so they're rougher than the peak. It's the total over all the ions that a collision gives, but leaves out excitation followed by autoionisation. Orbitals of like energies are listed together. Atoms beyond Ne have that basis uncontracted, and SBKJC core potentials, after Huo and Kim (Chem. Phys. Lett. 319, 576). Ionisation from those cores is left out.", "on_G₀W₀'s_levels": "The same sum, on ωB97X-D3(BJ)'s orbitals in that basis, with their binding energies from PySCF's G₀W₀ (density-fitted, by analytic continuation), and with no level moved. Each estimates a band of the photoelectron spectrum, without spin–orbit coupling, though beyond about 20 eV a real band often breaks up into satellites. Levels that DFT puts deeper than 40 eV only keep DFT's energies, and are marked so. A level's make-up is Löwdin's, in the free atoms' orbitals.", "dipole_and_polarisability": "ωB97M-V without its VV10 term, in PySCF, with all electrons in x2c-TZVPPall and diffuse functions. The polarisability is the electronic part alone, from the dipole in small static fields."}, "checks_against_measurements": ["On 13 measured peak cross sections of main-group molecules (etchants, CO2 and halides of Si, Ga, Ge and Sn), BEB on Hartree–Fock's levels is off by a mean of 1.54 Å² (20.6%), and it misses the limits that were set beforehand (20% in values, 50% in their differences, and 85% of those with the right sign). Its mean signed error is -9.8%, and its largest is 3.71 Å². Its differences between related molecules are 38% off, and 10 of the 11 that are clearly not zero have the right sign. On those 13, BEB on G₀W₀'s levels is off by 22.7%, and misses the limits too. On 7 more (alcohols, oxides of nitrogen and C2H2), which are too few to judge, the two are off by 12.5% and 20.6%, or 16.1% and 19.5% with a rough value for SiMe4.", "The rates, and the cross sections away from the peak, aren't checked.", "On 240 measured photoelectron bands up to 20 eV, of 50 small closed-shell molecules with no metal (matched in order), G₀W₀ is off by a mean of 0.24 eV (1.6%) and at most 1.0 eV, which passes the limit of 3% that was set beforehand. On 58 measured first bands of closed shells, many with heavy atoms, G₀W₀ is off by a mean of 0.15 eV (1.3%) and at most 0.5 eV, which passes the limit of 3% that was set beforehand. Radicals' aren't checked.", "On 16 measured polarisabilities (of hydrides, halides, three metallocenes and OsO4), ωB97M-V is off by a mean of 0.31 Å³ (3.6%), which passes the limit of 6% that was set beforehand, as do its trends. It had no case like this one, so this counts as unchecked."], "vertical_ionisation_energy_eV": {"ωB97M-V": 11.99, "PBE0-D3(BJ)": 11.81, "r²SCAN-D4": 11.59, "B2GP-PLYP-D3(BJ)": 11.92, "CCSD(T)": 11.99}, "Hartree–Fock_orbitals_[binding_eV,kinetic_eV,electrons]": [[12.6, 28.9, 2, "moved to the ionisation energy"], [15.3, 26.9, 4], [16.8, 81.8, 4], [17.3, 77.3, 4], [18.0, 80.5, 2], [19.0, 73.5, 2], [25.7, 32.3, 2], [42.0, 104.0, 4], [305.2, 435.9, 2], [714.5, 1013.4, 4]], "BEB_cross_section_Å²": {"12 eV": 0.00119, "15 eV": 0.276, "20 eV": 1.44, "30 eV": 3.77, "50 eV": 5.97, "70 eV": 6.7, "100 eV": 6.85, "200 eV": 5.85, "500 eV": 3.66, "1000 eV": 2.28}, "its_peak": {"eV": 92, "Å²": 6.87}, "BEB_rate_coefficient_for_Maxwellian_electrons_m³_per_s": {"kT = 2 eV": {"value": 4.6e-17, "with_the_methods'_highest_and_lowest_ionisation_energies": [4.6e-17, 5.6e-17]}, "kT = 3 eV": {"value": 5.6e-16, "with_the_methods'_highest_and_lowest_ionisation_energies": [5.6e-16, 6.3e-16]}, "kT = 5 eV": {"value": 5.2e-15, "with_the_methods'_highest_and_lowest_ionisation_energies": [5.2e-15, 5.5e-15]}, "kT = 10 eV": {"value": 3.6e-14, "with_the_methods'_highest_and_lowest_ionisation_energies": [3.6e-14, 3.7e-14]}}, "on_G₀W₀'s_levels": {"G₀W₀_levels_[binding_eV,kinetic_eV,electrons,make-up]": [[12.1, 34.1, 2, "67% C 2p"], [14.6, 74.0, 2, "78% F 2p"], [14.9, 41.8, 4, "44% C 2p, 27% F 2p"], [15.0, 77.9, 2, "91% F 2p"], [15.5, 70.2, 4, "81% F 2p"], [16.2, 78.2, 2, "90% F 2p"], [17.2, 71.5, 2, "84% F 2p"], [22.9, 33.1, 2, "52% C 2s, 38% H 1s"], [36.3, 104.7, 4, "89% F 2s"], [279.4, 435.5, 2, "99% C 1s", "DFT's"], [672.8, 1012.9, 4, "100% F 1s", "DFT's"]], "BEB_cross_section_Å²": {"15 eV": 0.257, "20 eV": 1.77, "30 eV": 4.28, "50 eV": 6.65, "70 eV": 7.44, "100 eV": 7.59, "200 eV": 6.48, "500 eV": 4.04, "1000 eV": 2.51}, "its_peak": {"eV": 91, "Å²": 7.61}, "BEB_rate_coefficient_for_Maxwellian_electrons_m³_per_s": {"kT = 2 eV": 5e-17, "kT = 3 eV": 6.5e-16, "kT = 5 eV": 6e-15, "kT = 10 eV": 4.1e-14}, "agreement": "Its first level, at 12.11 eV, is 1% above ωB97M-V's vertical ionisation energy. Its peak is 11% above that on Hartree–Fock's levels, and its rate at kT = 3 eV is 15% above theirs."}, "in_ωB97M-V": {"dipole_moment_D": 2.28, "mean_polarisability_Å³": 5.29}, "atoms_in_ωB97X-D3(BJ)_Å": "Al 0.000 0.000 0.000; C -1.051 0.592 1.503; H -0.923 -0.064 2.367; H -2.115 0.597 1.245; H -0.785 1.612 1.794; F 0.414 1.021 -1.229; F 0.532 -1.555 -0.140", "run_times": ["ωB97X-D3(BJ) relaxations of a neutral species, with its vibrations, and its single points in four functionals and with spin–orbit coupling, and its ions at that structure, its Hartree–Fock orbitals and its dipole in small fields, in PySCF (7 atoms): 154 s on 4 vCPUs (Intel Xeon).", "ωB97X-D3(BJ) single points of a neutral and its cation, with the neutral's Hartree–Fock orbitals and G0W0 levels, in PySCF (7 atoms): 26 s on 4 vCPUs (Intel Xeon)."]}